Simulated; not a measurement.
{"formula": "SrSb", "space_group": "P6_3/mmc", "property": "Mössbauer parameters", "of": {"nucleus": "121Sb"}, "method": {"name": "r²SCAN+rVV10", "program": "dft", "known_error": "In our tests its isomer shifts missed 16 measured ones by 0.5 mm/s on average, and its quadrupole couplings missed 83 measured ones of various elements, three of them Sb's, by 10% in the median."}, "notes": ["The parameters are for atoms at rest. Velocities are for the γ ray of 37.13 keV. The coupling is eQVzz, for the ground level's tabulated quadrupole moment Q of −543 mb (Stone, IAEA, INDC(NDS)-0833, 2021).", "The isomer shift is against InSb, from the density at the nucleus by a straight line that is fitted to the measured shifts of 16 sites. In our tests that line put InSb itself at +0.47 mm/s, and not at zero. How well it ranks similar crystals hasn't been tested.", "Spin–orbit coupling is left out, which can move the gradients at and beside Sb. In our tests it moved some heavy elements' by next to nothing, and Bi's in Bi₂Se₃ by over half."], "values": {"sites": {"Sb": {"isomer_shift_mm_per_s": 0.17, "quadrupole_coupling_mm_per_s": -22.23, "Vzz_1e21_V_per_m2": 50.7, "asymmetry": 0, "Vzz_axis": "along c (towards a neighbouring Sb)"}}}, "structure": {"cell": {"a": 5.107, "c": 6.515}, "sites": [["Sr", "2c", "1/3", "2/3", 0.25], ["Sb", "2a", 0, 0, 0]], "relaxed_in": "r²SCAN+rVV10", "starting_structure": "a calculated one from the Alexandria database"}, "ground_state": {"method": "r²SCAN+rVV10", "program": "dft", "energy_above_hull_meV_per_atom": 18, "magnetic_order": "none"}, "notes_on_the_results": {"notes": ["By Löwdin's projections, Sb's valence shell holds 1.54 s and 3.79 p electrons, of which the p orbital along the axis of Vzz holds 0.94 electrons, and the two across it 1.43 each on average. These counts move charge from anions to cations, so they compare only between sites with like neighbours, and to about 0.03 electron. In our tests such counts followed large changes of a gradient, but not always those of about 10%. In a few test crystals an s electron was worth about −19 mm/s of shift, and a p electron +1.", "The remaining notes are on the crystal's structure and ground state.", "The crystal lies 18 meV per atom above another structure of this formula, one built by analogy with a form of SrAs, in space group P-62m.", "Spin–orbit coupling takes the ground state's density of states at the Fermi level from 0.25 to 0.32 per eV per atom."]}, "run_times": {"this_property": ["r²SCAN+rVV10 single point with electric field gradients, 2 runs (4 atoms): 7 s (3,328 k-points) and 11 s (8,228 k-points) on 16 vCPUs (AMD EPYC).", "r²SCAN+rVV10 single point (4 atoms, 1,690 k-points): 18 s on 4 vCPUs (AMD EPYC).", "Together these used 6.0 vCPU-minutes."]}}